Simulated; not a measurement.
{"step": "CHCCCHCHO* → CHCCCHCO* + H*", "face": "Rh(100)", "about": "Part of a network of reactions for the thermal atomic layer deposition of Rh on itself. The slab was cut from the crystal at rev-vdW-DF2's lattice (a = 3.811 Å), and is 7.6 Å thick, with its lowest 60% of atoms held. In rev-vdW-DF2 its surface energy is 14% above that of the lowest face that was tried, (111). In rev-vdW-DF2's tests of this slab with Cl, CO and an adatom, a finer k-mesh than the energies' moved an energy of adsorption by up to 0.01 eV (0.6%), a wider cell (where the site was the same) by 0.007 eV (0.4%), and more held layers by 0.02 eV (1.1%), where the percentages are of those energies' mean size.", "method": "Plane-wave PAW DFT in our DFT code. rev-vdW-DF2 made the structures and vibrations, from starts that learned potentials proposed, and r²SCAN+rVV10, optB88-vdW and RPBE are single points on those structures. optB88-vdW is close kin to rev-vdW-DF2, so their agreement shows little, and RPBE has no dispersion, so it binds large fragments too weakly. A star marks what is adsorbed. Each fragment is alone in its cell on a clean face, where a film that grows is crowded and rough. Energies are electronic, with no zero-point energy unless they say so. The slab is Rh80, with its lowest 48 atoms held, in a cell of 1.16 nm² by 22.5 Å, with a dipole correction. Its k-mesh is 2×2 shifted for structures and 3×3 for energies, which are extrapolated from a Gaussian smearing of 0.2 eV. Each energy had a search for lower electronic states. rev-vdW-DF2's also tested for a magnet, and the other methods have spin only where it found one. Wavenumbers are with the slab held still, so by the reduced mass the stretch of a bond to one of its atoms is too low, by up to about half where that atom is much the lighter. Reactants and products are each at their lowest found, and apart, from runs that aren't among those timed here. Atoms count as bonded within 1.22 times the sum of their covalent radii plus 0.1 Å, and hollows of different stacking aren't told apart.", "search": "The learned potential PET-MAD began 18 scans and 40 guesses with the bonds half made, and refined the lowest, which it also tried at 24 other places. Another learned potential climbed from 32 copies of the lowest tops. DFT tried 2 of the lowest paths, and a lower one may exist. Moves between sites and conformers are taken to be faster than the step. One calculator jumped between all these structures, which is the likely cause of any warning on its trajectory's energy.", "known_errors": ["Against 15 barriers of small molecules on Ru, Rh, Ir and NiAl, derived from measurements (three are those of functionals that match molecular beams, one of them RPBE), the mean absolute error was 0.41 eV (46% of the mean size) in rev-vdW-DF2, 0.50 (55%) in r²SCAN+rVV10, 0.35 (39%) in optB88-vdW and 0.16 (18%) in RPBE. On average rev-vdW-DF2 put the 7 from the gas 0.56 eV (77%) too low, the 5 splittings on the surface 0.29 eV (31%) too low and the 3 recombinations 0.28 eV (22%) too high. In rev-vdW-DF2, 29 differences between them of over 0.2 eV (0.87 on average) were 58% off, and 86% had the right sign. So rev-vdW-DF2 missed our pass mark (0.2 eV and 25%, with differences under 50% off and 85% right in sign). RPBE met it. Trends between faces are barely tested. No measured case had a halogen, a precursor or a large ligand, or was on Mo or a silicide.", "A random 162 steps were searched again on PET-MAD alone, about three times as hard and from another seed. In rev-vdW-DF2 its top was over 0.1 eV lower (about 14% of a typical barrier) in 24, and that much higher in 11. Only 10 of the lower ones were converged saddles that lead to the products, and those were at most 0.5 eV lower.", "As a test of the program alone, VASP made r²SCAN+rVV10 single points on the same structures for 1099 steps of smaller fragments without spin. Its barriers differed from our DFT code's by a mean 0.004 eV (0.6% of their mean size), and by at most 0.03."], "outcome": "The top is a saddle that was converged on DFT's forces, with a negative curvature along its mode. DFT relaxations from its two sides gave the structures before and after it. Those could stop at 0.05 eV/Å, so either may be a shelf and no true minimum.", "top_above_the_reactants_eV": {"rev-vdW-DF2": 0.38, "r²SCAN+rVV10": 0.35, "optB88-vdW": 0.48, "RPBE": 0.49, "range": "0.14 eV, 33% of their mean size (0.13 eV without RPBE)"}, "reaction_energy_eV": {"rev-vdW-DF2": -0.41, "r²SCAN+rVV10": -0.51, "optB88-vdW": -0.32, "RPBE": -0.27, "range": "0.24 eV, 64% of their mean size (0.19 eV without RPBE)", "signs": "agree"}, "rates": {"about": "By transition-state theory, at kT/h over the highest in free energy of the top and the two sides, with no tunnelling, diffusion or count of equivalent paths. Where two fragments meet, a constant is per site, and is to be multiplied by both coverages. The adsorbate's atoms vibrate harmonically on a rigid slab, with imaginary modes and those under 50 cm⁻¹ raised to that, which understates the entropy of what is loosely bound.", "°C": [200, 300, 400], "forward": {"rev-vdW-DF2_zero_point_change_to_the_top_eV": -0.16, "rev-vdW-DF2_prefactor_over_the_top_at_300_°C_per_s": "6.0e+12", "log10_rate_constant_per_s": {"rev-vdW-DF2": [10.3, 10.8, 11.1], "r²SCAN+rVV10": [10.7, 11.1, 11.4], "optB88-vdW": [9.3, 10.0, 10.4], "RPBE": [9.2, 9.9, 10.4], "range": [1.5, 1.2, 1.0], "range_without_RPBE": [1.4, 1.1, 1.0]}}, "backward": {"rev-vdW-DF2_zero_point_change_to_the_top_eV": 0.01, "rev-vdW-DF2_prefactor_over_the_top_at_300_°C_per_s": "5.8e+12", "log10_rate_constant_per_s": {"rev-vdW-DF2": [4.2, 5.7, 6.8], "r²SCAN+rVV10": [3.5, 5.1, 6.3], "optB88-vdW": [4.2, 5.7, 6.7], "RPBE": [4.5, 6.0, 7.0], "range": [1.0, 0.9, 0.7], "range_without_RPBE": [0.7, 0.6, 0.5]}}}, "in_rev-vdW-DF2": {"apart": {"CHCCCHCHO*": "C to 2 Rh (×3); C to 1 Rh (×2); O to 1 Rh", "CHCCCHCO*": "C to 2 Rh (×4); C to 1 Rh; O to 2 Rh", "H*": "H to 2 Rh"}, "along_the_path": {"before": {"eV_against_the_top_on_the_structures_mesh": -0.03, "parting_C7–H8_Å": 1.21, "bonded": "C to 2 Rh (×4); C to 1 Rh; H to 1 Rh; O to 1 Rh"}, "top": {"eV_against_the_top_on_the_structures_mesh": 0.0, "parting_C7–H8_Å": 1.39, "bonded": "C to 2 Rh (×4); C to 1 Rh; H to 1 Rh; O to 1 Rh"}, "after": {"eV_against_the_top_on_the_structures_mesh": -0.73, "parting_C7–H8_Å": 2.71, "bonded": "C to 2 Rh (×4); C to 1 Rh; H to 2 Rh; O to 2 Rh"}}, "at_the_top": {"bonds_to_the_slab_Å": {"C1–Rh(s)": [2.08, 2.08], "C3–Rh(s)": [2.11, 2.13], "C4–Rh(s)": [2.08, 2.16], "C5–Rh(s)": [2.22], "C7–Rh(s)": [2.1, 2.16], "H8–Rh(s)": [1.66], "O9–Rh(s)": [2.27]}, "own_bonds_Å": {"C1–H2": 1.1, "C1–C3": 1.4, "C3–C4": 1.36, "C4–C5": 1.45, "C5–H6": 1.1, "C5–C7": 1.46, "C7–H8": 1.39, "C7–O9": 1.31}, "bader_charge_e": -0.86, "bader_charges_e": {"C1": -0.14, "H2": 0.09, "C3": -0.26, "C4": -0.16, "C5": -0.02, "H6": 0.09, "C7": 0.53, "H8": 0.02, "O9": -1.02}, "work_function_eV": {"clean": 5.37, "with_it": 4.97}, "d_band_centre_of_the_bonded_atoms_when_clean_eV": -1.69, "largest_move_of_a_slab_atom_Å": 0.2, "wavenumbers_cm-1": "441i 127 190 249 293 316 355 360 387 404 430 479 519 664 673 755 767 816 1007 1014 1111 1193 1277 1621 1763 2991 3041", "structure_Å": "C1 0.00 0.00 1.58; H2 0.02 0.56 2.53; C3 -0.06 -1.40 1.54; C4 -0.04 -2.76 1.58; C5 -0.59 -4.03 2.00; H6 -1.35 -4.06 2.79; C7 0.09 -5.23 1.54; H8 1.45 -5.02 1.68; O9 -0.21 -6.48 1.83; Rh(s) 1.35 0.59 0.10; Rh(s) -1.32 0.62 0.09; Rh(s) 1.36 -2.18 0.16; Rh(s) -1.41 -2.06 0.06; Rh(s) -1.39 -4.73 0.05; Rh(s) 1.50 -4.83 0.04; Rh(s) -1.32 -7.42 0.09"}}, "run_times": ["a search for a fragment's poses with the learned potential PET-MAD (89 atoms): 670 s on 16 vCPUs (AMD EPYC).", "a search for a step's saddles with the learned potential PET-MAD (89 atoms): 1,329 s on 16 vCPUs (AMD EPYC).", "rev-vdW-DF2 search for a saddle and its ends in our DFT code, with the learned potential PET-MAD choosing the steps (89 atoms): 836 s on 16 vCPUs (AMD EPYC).", "rev-vdW-DF2 relaxation of a slab in our DFT code (80 atoms): 67 s on 16 vCPUs (Intel Xeon).", "rev-vdW-DF2 single point on a slab in our DFT code, with a search for lower electronic states, 3 runs (80 to 89 atoms): 26 to 1,112 s each on 16 vCPUs (AMD EPYC, Intel Xeon).", "r²SCAN+rVV10 single point on a slab in our DFT code, with a search for lower electronic states, 2 runs (80 to 89 atoms): 243 to 309 s each on 16 vCPUs (AMD EPYC, Intel Xeon).", "optB88-vdW single point on a slab in our DFT code, with a search for lower electronic states, 2 runs (80 to 89 atoms): 63 to 98 s each on 16 vCPUs (AMD EPYC, Intel Xeon).", "RPBE single point on a slab in our DFT code, with a search for lower electronic states, 2 runs (80 to 89 atoms): 41 to 68 s each on 16 vCPUs (Intel Xeon).", "searches for saddles and their ends with a learned potential, and not DFT (89 atoms): 24 s on one shared H100.", "rev-vdW-DF2 force constants of an adsorbate by finite differences in our DFT code, 2 runs (89 atoms): 464 to 802 s each on 16 vCPUs (AMD EPYC)."]}